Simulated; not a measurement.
{"step": "Ru(PF3)3* → Ru(PF3)2* + PF3*", "face": "Ru(0001)", "about": "Part of a network of reactions for the thermal atomic layer deposition of Ru on itself. The slab was cut from the crystal at rev-vdW-DF2's lattice (a = 2.711, c = 4.276 Å), and is 6.4 Å thick, with its lowest 50% of atoms held. In rev-vdW-DF2's tests of this slab with Cl, CO and an adatom, a finer k-mesh than the energies' moved an energy of adsorption by up to 0.01 eV (0.5%), a wider cell (where the site was the same) by 0.01 eV (0.6%), and more held layers by 0.07 eV (3.3%), where the percentages are of those energies' mean size.", "method": "Plane-wave PAW DFT in our DFT code. rev-vdW-DF2 made the structures and vibrations, from starts that learned potentials proposed, and r²SCAN+rVV10, optB88-vdW and RPBE are single points on those structures. optB88-vdW is close kin to rev-vdW-DF2, so their agreement shows little, and RPBE has no dispersion, so it binds large fragments too weakly. A star marks what is adsorbed. Each fragment is alone in its cell on a clean face, where a film that grows is crowded and rough. Energies are electronic, with no zero-point energy unless they say so. The slab is Ru100, with its lowest 50 atoms held, in a cell of 1.59 nm² by 25 Å, with a dipole correction. Its k-mesh is 2×2 shifted for structures and 3×3 shifted for energies, which are extrapolated from a Gaussian smearing of 0.2 eV. Each energy had a search for lower electronic states. rev-vdW-DF2's also tested for a magnet, and the other methods have spin only where it found one. Wavenumbers are with the slab held still, so by the reduced mass the stretch of a bond to one of its atoms is too low, by up to about half where that atom is much the lighter. Reactants and products are each at their lowest found, and apart, from runs that aren't among those timed here. Atoms count as bonded within 1.22 times the sum of their covalent radii plus 0.1 Å, and hollows of different stacking aren't told apart.", "search": "The learned potential PET-MAD began 18 scans and 40 guesses with the bonds half made, and refined the lowest, which it also tried at 24 other places. Another learned potential climbed from 32 copies of the lowest tops. DFT tried 2 of the lowest paths, and a lower one may exist. Moves between sites and conformers are taken to be faster than the step. One calculator jumped between all these structures, which is the likely cause of any warning on its trajectory's energy.", "known_errors": ["Against 15 barriers of small molecules on Ru, Rh, Ir and NiAl, derived from measurements (three are those of functionals that match molecular beams, one of them RPBE), the mean absolute error was 0.41 eV (46% of the mean size) in rev-vdW-DF2, 0.50 (55%) in r²SCAN+rVV10, 0.35 (39%) in optB88-vdW and 0.16 (18%) in RPBE. On average rev-vdW-DF2 put the 7 from the gas 0.56 eV (77%) too low, the 5 splittings on the surface 0.29 eV (31%) too low and the 3 recombinations 0.28 eV (22%) too high. In rev-vdW-DF2, 29 differences between them of over 0.2 eV (0.87 on average) were 58% off, and 86% had the right sign. So rev-vdW-DF2 missed our pass mark (0.2 eV and 25%, with differences under 50% off and 85% right in sign). RPBE met it. Trends between faces are barely tested. No measured case had a halogen, a precursor or a large ligand, or was on Mo or a silicide.", "In all 26 whole reactions that were checked against tabulated enthalpies (of metal halides, carbonyls and RuO₄), all four methods put the way from the gaseous precursor to the film too far uphill, by a mean 1.6 to 1.9 eV a molecule (47% to 57% of the mean size). Their spread doesn't show this error, and how it's shared among the steps is unknown.", "A random 162 steps were searched again on PET-MAD alone, about three times as hard and from another seed. In rev-vdW-DF2 its top was over 0.1 eV lower (about 14% of a typical barrier) in 24, and that much higher in 11. Only 10 of the lower ones were converged saddles that lead to the products, and those were at most 0.5 eV lower.", "As a test of the program alone, VASP made r²SCAN+rVV10 single points on the same structures for 1099 steps of smaller fragments without spin. Its barriers differed from our DFT code's by a mean 0.004 eV (0.6% of their mean size), and by at most 0.03."], "outcome": "The top is a saddle that was converged on DFT's forces, with a negative curvature along its mode. DFT relaxations from its two sides gave the structures before and after it. Those could stop at 0.05 eV/Å, so either may be a shelf and no true minimum.", "top_above_the_reactants_eV": {"rev-vdW-DF2": 0.42, "r²SCAN+rVV10": 0.38, "optB88-vdW": 0.4, "RPBE": 0.57, "range": "0.19 eV, 43% of their mean size (0.04 eV without RPBE)"}, "reaction_energy_eV": {"rev-vdW-DF2": -0.15, "r²SCAN+rVV10": -0.29, "optB88-vdW": -0.1, "RPBE": 0.03, "range": "0.32 eV, 225% of their mean size (0.19 eV without RPBE)", "signs": "too near zero to tell"}, "rates": {"about": "By transition-state theory, at kT/h over the highest in free energy of the top and the two sides, with no tunnelling, diffusion or count of equivalent paths. Where two fragments meet, a constant is per site, and is to be multiplied by both coverages. The adsorbate's atoms vibrate harmonically on a rigid slab, with imaginary modes and those under 50 cm⁻¹ raised to that, which understates the entropy of what is loosely bound.", "°C": [200, 300, 400], "forward": {"rev-vdW-DF2_zero_point_change_to_the_top_eV": -0.03, "rev-vdW-DF2_prefactor_over_the_top_at_300_°C_per_s": "2.2e+12", "log10_rate_constant_per_s": {"rev-vdW-DF2": [8.2, 8.9, 9.5], "r²SCAN+rVV10": [8.6, 9.3, 9.7], "optB88-vdW": [8.3, 9.0, 9.6], "RPBE": [6.5, 7.5, 8.3], "range": [2.1, 1.8, 1.4], "range_without_RPBE": [0.4, 0.4, 0.2]}}, "backward": {"rev-vdW-DF2_zero_point_change_to_the_top_eV": 0.0, "rev-vdW-DF2_prefactor_over_the_top_at_300_°C_per_s": "2.2e+12", "log10_rate_constant_per_s": {"rev-vdW-DF2": [6.3, 7.4, 8.1], "r²SCAN+rVV10": [5.3, 6.5, 7.4], "optB88-vdW": [7.1, 8.0, 8.6], "RPBE": [6.5, 7.6, 8.3], "range": [1.8, 1.5, 1.2], "range_without_RPBE": [1.8, 1.5, 1.2]}}}, "in_rev-vdW-DF2": {"apart": {"Ru(PF3)3*": "Ru to 3 Ru", "Ru(PF3)2*": "Ru to 4 Ru; P to 1 Ru", "PF3*": "P to 1 Ru"}, "along_the_path": {"before": {"eV_against_the_top_on_the_structures_mesh": -0.16, "parting_Ru1–P11_Å": 2.83, "bonded": "Ru to 3 Ru; P to 1 Ru"}, "top": {"eV_against_the_top_on_the_structures_mesh": 0.0, "parting_Ru1–P11_Å": 3.3, "bonded": "Ru to 3 Ru; P to 1 Ru"}, "after": {"eV_against_the_top_on_the_structures_mesh": -0.32, "parting_Ru1–P11_Å": 4.37, "bonded": "Ru to 3 Ru; P to 1 Ru"}}, "at_the_top": {"bonds_to_the_slab_Å": {"Ru1–Ru(s)": [2.6, 2.67, 2.69], "P11–Ru(s)": [2.19]}, "own_bonds_Å": {"Ru1–P3": 2.17, "F2–P3": 1.58, "P3–F4": 1.6, "P3–F5": 1.58, "Ru1–P7": 2.19, "F6–P7": 1.59, "P7–F8": 1.59, "P7–F9": 1.6, "F10–P11": 1.59, "P11–F12": 1.62, "P11–F13": 1.58}, "bader_charge_e": -0.26, "bader_charges_e": {"Ru1": 0.03, "F2": -0.78, "P3": 2.34, "F4": -0.82, "F5": -0.8, "F6": -0.81, "P7": 2.32, "F8": -0.79, "F9": -0.81, "F10": -0.8, "P11": 2.26, "F12": -0.8, "F13": -0.8}, "work_function_eV": {"clean": 5.29, "with_it": 5.57}, "d_band_centre_of_the_bonded_atoms_when_clean_eV": -1.46, "largest_move_of_a_slab_atom_Å": 0.17, "wavenumbers_cm-1": "40i 18 30 33 38 44 47 50 59 69 82 131 167 182 185 188 193 202 207 264 287 333 338 339 348 349 363 482 486 497 702 752 757 783 787 789 806 811 832", "structure_Å": "Ru1 0.00 0.00 2.15; F2 -1.82 -0.35 4.79; P3 -1.87 0.02 3.25; F4 -3.07 -0.96 2.89; F5 -2.72 1.34 3.40; F6 2.22 2.25 3.19; P7 0.71 1.75 3.25; F8 0.57 1.82 4.83; F9 0.03 3.16 2.96; F10 3.60 -2.88 2.97; P11 2.86 -1.63 2.33; F12 1.57 -1.72 3.30; F13 3.61 -0.52 3.18; Ru(s) 1.23 0.98 0.00; Ru(s) -0.14 -1.44 -0.01; Ru(s) -1.42 0.90 0.06; Ru(s) 2.60 -1.42 0.17"}}, "notes": ["Whatever has over nine atoms other than H is in a wider cell than the rest. Each energy is taken against its own cell's clean slab."], "notes_on_the_results": {"doubts": ["Ru(PF3)2* has a ligand that touches its Ru only by another atom than the usual P, which is 3.06 Å away."]}, "run_times": ["a search for a fragment's poses with the learned potential PET-MAD (113 atoms): 1,079 s on 16 vCPUs (AMD EPYC).", "a search for a step's saddles with the learned potential PET-MAD (113 atoms): 2,435 s on 16 vCPUs (AMD EPYC).", "rev-vdW-DF2 search for a saddle and its ends in our DFT code, with the learned potential PET-MAD choosing the steps (113 atoms): 2,781 s on 16 vCPUs (AMD EPYC).", "rev-vdW-DF2 relaxation of a slab in our DFT code (100 atoms): 82 s on 16 vCPUs (AMD EPYC).", "rev-vdW-DF2 single point on a slab in our DFT code, with a search for lower electronic states, 3 runs (100 to 113 atoms): 47 to 896 s each on 16 vCPUs (AMD EPYC).", "r²SCAN+rVV10 single point on a slab in our DFT code, with a search for lower electronic states, 2 runs (100 to 113 atoms): 266 to 412 s each on 16 vCPUs (AMD EPYC).", "optB88-vdW single point on a slab in our DFT code, with a search for lower electronic states, 2 runs (100 to 113 atoms): 78 to 146 s each on 16 vCPUs (AMD EPYC, Intel Xeon).", "RPBE single point on a slab in our DFT code, with a search for lower electronic states, 2 runs (100 to 113 atoms): 54 to 127 s each on 16 vCPUs (AMD EPYC).", "searches for saddles and their ends with a learned potential, and not DFT (113 atoms): 23 s on one shared H100.", "rev-vdW-DF2 force constants of an adsorbate by finite differences in our DFT code, 3 runs (113 atoms): 761 to 1,283 s each on 16 vCPUs (AMD EPYC)."]}